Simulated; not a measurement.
{"title": "SiH₂Cl₂(g) → SiH₂Cl* + Cl*, at an atom of a step's edge and a top atom bonded to it (bare C and bare Si) on otherwise H-covered 4H-SiC(0001) with bilayer steps", "sort": "dissociative adsorption", "process": "epitaxy on 4H-SiC from the vapour, or its doping, pretreatment or contamination", "equation": "SiH₂Cl₂(g) → SiH₂Cl* + Cl*", "surface": "H-covered 4H-SiC(0001) with bilayer steps: the face that ends in Si, with a strip of the top bilayer, four zigzag chains wide, that runs along ⟨11-20⟩ and repeats every eight. The slab is two atomic layers thinner between the strips. The site is at the edge that ends in atoms with one dangling bond each. At the other edge, a top atom of Si is bonded to the lower terrace, and one of C bears two H. The terraces are far narrower than an off-axis wafer's, and only one of the polytype's two sorts of bilayer is on top. Each dangling bond bears H, except at the reacting site. The site is an atom of a step's edge and a top atom bonded to it (C and Si), which are bare. What it costs to uncover a site isn't counted. In the equation, * marks a group on the surface.", "molecules": ["dichlorosilane"], "series": [{"series": "dissociative adsorption, as the site changes (reaction: SiH₂Cl₂(g) → SiH₂Cl* + Cl*; crystal: 4H-SiC; face: (0001) with bilayer steps; cover of the other sites: H)", "what_changes": "the site", "here": "at an atom of a step's edge and a top atom bonded to it (bare C and bare Si)"}, {"series": "dissociative adsorption, as the reaction changes (crystal: 4H-SiC; face: (0001) with bilayer steps; cover of the other sites: H; at an atom of a step's edge and a top atom bonded to it (bare C and bare Si))", "what_changes": "the reaction", "here": "SiH₂Cl₂(g) → SiH₂Cl* + Cl*"}, {"series": "dissociative adsorption, as the face changes (reaction: SiH₂Cl₂(g) → SiH₂Cl* + Cl*; crystal: 4H-SiC; cover of the other sites: H; site: an atom of a step's edge and a top atom bonded to it)", "what_changes": "the face", "here": "(0001) with bilayer steps, at an atom of a step's edge and a top atom bonded to it (bare C and bare Si)"}], "method": {"slab": "The slab has 6 atomic layers, and was built at the bulk's r²SCAN+rVV10 lattice constants. Its lowest two layers are held, as is the underside's ending of H. The top's reconstruction and cover were chosen, and weren't tested against others. For this record DFT relaxed all but the 96 held atoms of the slab's 222 (Si₈₀C₈₀H₆₂), in a periodic cell of 12.30 by 21.30 Å at 90° (2.62 nm²) that is 25 Å high.", "dft": "Plane-wave PAW DFT in our DFT code, with a cutoff of 510 eV (around which the plane waves fade out), the single k-point (0.25, 0.25), Gaussian smearing of 0.02 eV and a dipole correction. Each gas is one molecule in a box, at the same cutoff. Structures were converged on r²SCAN+rVV10's own forces, to 0.03 eV/Å unless a doubt says otherwise, by our optimiser, in which a learned potential only chooses the next point. Each energy is then a single point with a search for lower electronic states, magnetic ones included. The values in HSE06-D3(BJ), rev-vdW-DF2, RPBE and ωB97M-V are such single points on r²SCAN+rVV10's structures, and not those methods' own minima or saddles. RPBE has no dispersion term, so can put a state that dispersion binds, as it does a large adsorbed molecule, far too high.", "search": "Paths were searched with the potential PET-MAD (PET-MAD-S 1.6, learned from r²SCAN without spin), with D3(BJ) added. From 2 choices of reacting atoms it relaxed 80 poses with the bonds half made, tried to climb from 5 of them to saddles, and drove the bonds from 10 other starts, and found 8 paths, repeats included. The choices were of these sorts: SiH₂Cl goes to the C atom and Cl to the Si atom; SiH₂Cl goes to the Si atom and Cl to the C atom. One of the lowest paths was then tried in DFT. A lower path, or another reaction altogether, may exist. Any barrier between the gas and the path's start wasn't searched for in DFT.", "zero_point_terms": "They are harmonic, from the vibrations of 15 atoms at and around the reacting bonds, with all the others held. Each is for r²SCAN+rVV10's own states, and needn't suit a method whose value is between others."}, "known_errors": ["This sort of step missed our check against measurements. Against 3 measured activation energies of hydrides' and HCl's sticking on Si(001) and Ge(001), with zero-point terms added and the lowest of our mechanisms for each, r²SCAN+rVV10 was off by 0.33 eV on average (98% of their mean size), and too low in each. On the same structures the error was 0.26 eV (77%) in HSE06-D3(BJ), 0.21 eV (62%) in rev-vdW-DF2, 0.19 eV (57%) in RPBE. An apparent activation energy of sticking is only a rough measure of the saddle's energy from the gas.", "In 94 random steps of this kind, a second search with two to four times the tries found a path more than 0.1 eV lower, or one with no barrier, in 6, where barriers averaged 1.0 eV. Six slower ones hadn't ended, and neither search can find a mechanism that wasn't among its routes.", "On our structures, mostly of non-metals, VASP's single points repeated 133 of r²SCAN+rVV10's barriers to 0.008 eV on average (1% of their mean size), and 159 reaction energies to 0.012 eV (1%). A finer k-mesh moved such values by under 0.01 eV on average (under 1%), and by 0.17 eV at most.", "Energies are electronic ones, extrapolated to no smearing, with no zero-point, thermal or entropy terms and no spin–orbit coupling. They hold for this slab and coverage, and the slab's size wasn't varied for this case."], "reacting_bonds": {"site_and_mechanism": "SiH₂Cl goes to the C atom and Cl to the Si atom", "bonds_to_form": ["Si223–C30", "Cl224–Si15"], "bonds_to_break": ["Si223–Cl224"]}, "outcome": "No barrier was found along this path. DFT followed it downhill to the reacted state. It starts 0.35 eV below the reactants apart, with the gas's nearest atom 2.6 Å from one of the surface's. The gas can also stay whole, as the adsorbed complex, and the barrier from that is unknown.", "values": [{"quantity": "barrier from the path's start to its end", "definition": "No saddle was found, in r²SCAN+rVV10. The other methods didn't test that.", "eV": {"r²SCAN+rVV10": 0.0}}, {"quantity": "adsorption energy", "definition": "The energy of the adsorbed complex less that of the reactants apart. It's negative where the gas binds, before it reacts. Only places near the reacting sites were searched.", "eV": {"r²SCAN+rVV10": -0.66, "HSE06-D3(BJ)": -0.82, "rev-vdW-DF2": -0.61, "RPBE": 0.13, "ωB97M-V": -0.78}, "agreement": "The slab's 4 methods with dispersion agree on the sign, and span 0.21 eV, or 32% of r²SCAN+rVV10's value. RPBE, without dispersion, has the opposite sign to r²SCAN+rVV10.", "zero_point_term_to_add_eV": {"r²SCAN+rVV10": 0.03}}, {"quantity": "reaction energy", "definition": "The energy of the path's end less that of the reactants apart. It's negative where the step releases energy. The product is the minimum in which this path ends, and may not be the lowest.", "eV": {"r²SCAN+rVV10": -2.78, "HSE06-D3(BJ)": -3.1, "rev-vdW-DF2": -2.62, "RPBE": -1.55, "ωB97M-V": -2.99}, "agreement": "The slab's 4 methods with dispersion agree on the sign, and span 0.48 eV, or 17% of r²SCAN+rVV10's value. RPBE, without dispersion, has the same sign as r²SCAN+rVV10.", "zero_point_term_to_add_eV": {"r²SCAN+rVV10": 0.08}}], "notes": ["A separate search over sites and conformers found no product of this equation alone that lies more than 0.05 eV below this path's."], "states": {"about": "All of these are r²SCAN+rVV10's, unless a key names another method. An atom's number is its place in the cell, and a bonded neighbour is any atom within about 1.3 times the sum of the covalent radii, which at a saddle can be a mere contact. Energies count from the surface before the step, with any arriving gas far away. Stiff vibrations are the harmonic ones above 1300 cm⁻¹, of the atoms around the reacting bonds alone. Bader's charges are left out where their basins were doubtful, and on a slab with covalent bonds between like atoms, where their signs can mislead. Löwdin's are on another scale, and are too positive by the electrons that their orbitals miss, as their mean shows. A slab's gap and edges are those of the whole thin slab at its k-points, surface states and underside included, so they aren't the material's own. Those points omit Γ, so they can overstate even the slab's gap, and serve only to compare states. Where a molecule has no bound empty level, its LUMO is a state of its box. The dipole is the whole cell's, and is positive where its positive end is on top.", "in_order": [{"state": "the surface before the step", "is": "a minimum", "stiff_vibrations_per_cm": [2166, 3039], "bonded_neighbours_Å": {"Si15": "C30 1.73, C31 1.83, C27 1.84", "C30": "Si15 1.73, Si14 1.83, Si46 1.84"}, "loewdin_charges_e": {"Si15": 1.16, "C30": -1.04, "mean of all atoms": 0.04}, "gap_eV": {"r²SCAN+rVV10": 2.05, "HSE06-D3(BJ)": 2.69}, "band_edges_from_the_vacuum_eV": {"r²SCAN+rVV10": {"highest_filled": -5.47, "lowest_empty": -3.43}, "HSE06-D3(BJ)": {"highest_filled": -5.84, "lowest_empty": -3.14}}, "dipole_e_Å": -2.35}, {"state": "the arriving gas", "is": "a molecule of SiH₂Cl₂", "lengths_Å": {"Si223–Cl224": 2.04}, "stiff_vibrations_per_cm": [2268, 2280], "bonded_neighbours_Å": {"Si223": "H226 1.47, H227 1.47, Cl224 2.04, Cl225 2.04", "Cl224": "Si223 2.04"}, "loewdin_charges_e": {"Si223": 0.97, "Cl224": -0.24, "mean of all atoms": 0.07}, "homo_lumo_gap_eV": {"r²SCAN+rVV10": 7.38, "HSE06-D3(BJ)": 8.03}}, {"state": "the adsorbed complex", "is": "a minimum off the path, the lowest that was found with the gas whole, which may lie at another site", "energy_eV": -0.66, "lengths_Å": {"Si223–Cl224": 2.03, "Cl225–Si15": 2.51, "Si223–Si15": 3.56}, "stiff_vibrations_per_cm": [2124, 2277, 2338, 3040], "bonded_neighbours_Å": {"Si15": "C30 1.75, C31 1.84, C27 1.86, Cl225 2.51", "Si223": "H227 1.46, H226 1.47, Cl224 2.03, Cl225 2.11", "Cl224": "Si223 2.03", "Cl225": "Si223 2.11, Si15 2.51"}, "loewdin_charges_e": {"Si15": 1.12, "Si223": 0.95, "Cl224": -0.19, "Cl225": -0.11, "mean of all atoms": 0.04}, "gap_eV": {"r²SCAN+rVV10": 2.63, "HSE06-D3(BJ)": 3.23}, "dipole_e_Å": -1.88, "other_bonds_since_the_reactants": "Si15–Cl225 formed"}, {"state": "the path's start", "is": "no minimum, but the point from which DFT's free relaxation began, as the potential's search placed it", "energy_eV": -0.35, "lengths_Å": {"Si223–C30": 3.73, "Cl224–Si15": 3.72, "Si223–Cl224": 2.06}}, {"state": "the path's end", "is": "a minimum", "energy_eV": -2.78, "lengths_Å": {"Si223–C30": 1.91, "Cl224–Si15": 2.08, "Si223–Cl224": 3.35}, "stiff_vibrations_per_cm": [2240, 2250, 2335, 3028], "bonded_neighbours_Å": {"Si15": "C31 1.86, C27 1.87, C30 1.89, Cl224 2.08", "C30": "Si15 1.89, Si223 1.91, Si14 1.91, Si46 1.94", "Si223": "H227 1.46, H226 1.48, C30 1.91, Cl225 2.07", "Cl224": "Si15 2.08"}, "loewdin_charges_e": {"Si15": 1.13, "C30": -1.0, "Si223": 0.87, "Cl224": -0.25, "mean of all atoms": 0.04}, "gap_eV": {"r²SCAN+rVV10": 3.36, "HSE06-D3(BJ)": 3.98}, "dipole_e_Å": -2.67}]}, "structures": {"about": "Positions in Å of the reacting groups and the atoms that hold them, with the vacuum along +z. The slab is periodic in its plane, so two bonded atoms may be printed a cell apart. The minima and saddles are r²SCAN+rVV10's.", "the path's start": "Si14 3.10 8.78 12.74; Si15 6.09 8.80 12.44; C27 6.16 6.98 12.17; C30 4.60 9.65 12.13; C31 7.69 9.64 12.13; Si46 4.61 9.77 10.29; Si223 5.10 11.17 15.51; Cl224 5.68 9.29 16.11; Cl225 5.18 12.41 17.12; H226 6.06 11.65 14.50; H227 3.71 11.11 15.03", "the path's end": "Si14 3.07 8.75 12.77; Si15 6.16 8.75 12.75; C27 6.15 6.99 12.13; C30 4.62 9.72 12.24; C31 7.69 9.61 12.13; Si46 4.61 9.78 10.29; Si223 4.75 11.29 13.33; Cl224 6.19 8.66 14.82; Cl225 3.38 11.28 14.88; H226 6.09 11.36 13.95; H227 4.49 12.58 12.69"}, "run_times": ["relaxations with the learned potential PET-MAD and D3(BJ) (222 atoms): 56 s on 8 vCPUs (AMD EPYC).", "search for the step's paths with the learned potential PET-MAD and D3(BJ) (227 atoms): 6,353 s on 16 vCPUs (AMD EPYC).", "r²SCAN+rVV10 relaxation in our DFT code, with the learned potential PET-MAD choosing the steps, 7 runs (222 to 227 atoms): 92 to 201 s each on 16 vCPUs (AMD EPYC, Intel Xeon).", "r²SCAN+rVV10 single point in our DFT code, with a search for lower electronic states, 9 runs (222 to 227 atoms): 130 to 314 s each on 16 vCPUs (AMD EPYC, Intel Xeon).", "r²SCAN+rVV10 relaxation of a molecule in our DFT code, with the learned potential PET-MAD choosing the steps (5 atoms): 17 s on 8 vCPUs (AMD EPYC).", "r²SCAN+rVV10 single point of a molecule in our DFT code, with a search for lower electronic states (5 atoms): 21 s on 8 vCPUs (AMD EPYC).", "r²SCAN+rVV10 search for saddles and their ends in our DFT code, with the learned potential PET-MAD choosing the steps (227 atoms): 429 s on 16 vCPUs (AMD EPYC).", "search for the lowest product with the learned potential PET-MAD and D3(BJ) (227 atoms): 347 s on 16 vCPUs (Intel Xeon).", "rev-vdW-DF2 single point of a molecule in our DFT code, with a search for lower electronic states (5 atoms): 11 s on 8 vCPUs (AMD EPYC).", "RPBE single point of a molecule in our DFT code, with a search for lower electronic states (5 atoms): 7 s on 8 vCPUs (AMD EPYC).", "HSE06-D3(BJ) single point of a molecule in our DFT code, with a search for lower electronic states (5 atoms): 16 s on 8 vCPUs (AMD EPYC).", "ωB97M-V single point of a molecule in our DFT code, with a search for lower electronic states (5 atoms): 42 s on 8 vCPUs (AMD EPYC).", "rev-vdW-DF2 single point in our DFT code, with a search for lower electronic states (222 atoms): 166 s on 16 vCPUs (AMD EPYC).", "RPBE single point in our DFT code, with a search for lower electronic states (222 atoms): 123 s on 16 vCPUs (AMD EPYC).", "HSE06-D3(BJ) single point in our DFT code, with a search for lower electronic states (222 atoms): 24 s on one H200.", "ωB97M-V single point in our DFT code, with a search for lower electronic states (222 atoms): 98 s on one H200.", "rev-vdW-DF2 single points on 2 structures in our DFT code, with a search for lower electronic states (227 atoms): 272 s on 16 vCPUs (AMD EPYC).", "RPBE single points on 2 structures in our DFT code, with a search for lower electronic states (227 atoms): 228 s on 16 vCPUs (AMD EPYC).", "HSE06-D3(BJ) single points on 2 structures in our DFT code, with a search for lower electronic states (227 atoms): 57 s on one H100.", "ωB97M-V single points on 2 structures in our DFT code, with a search for lower electronic states (227 atoms): 184 s on one H100.", "r²SCAN+rVV10 force constants by finite differences in our DFT code, 3 runs (222 to 227 atoms): 1,311 to 3,071 s each on 16 vCPUs (AMD EPYC).", "r²SCAN+rVV10 force constants by finite differences in our DFT code (5 atoms): 58 s on 8 vCPUs (AMD EPYC)."]}